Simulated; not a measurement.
{"material": "Two layers of BN, parallel, at −4% biaxial strain", "series": ["Two layers of BN, parallel: the biaxial strain changes"], "method": "Plane-wave PAW DFT in VASP, with static nuclei and a dipole correction, for a free-standing stack. It's relaxed in r²SCAN+rVV10 at 550 eV and 15×15 k-points, and again in each of rev-vdW-DF2, optB86b-vdW and LDA, on that method's own lattice. The lattice is the lone layer's, with the stated strain (positive is tensile). HSE06-D3(BJ) gives single points on the r²SCAN+rVV10 structures, at 450 eV and 12×12 k-points. Levels are generalised Kohn–Sham ones, on the mesh and the lines of symmetry, or for HSE06 on its mesh and at the main method's edges and valleys. Spin–orbit coupling is left out unless it's named, and starts with spin were tried in r²SCAN+rVV10. Each layer's type of structure is assumed, and it may never have been made in that form. The whole upper layer is shifted along the cell's long diagonal, and at each shift only its mean place in the plane is held. Each stacking keeps its symmetry, which in the hollows is threefold. Barriers and stresses are read from a Fourier series through those energies and slopes. Real bilayers switch by moving their walls, so the barrier gives no coercive field. The FFT grids are set by hand, so that compared runs share them, and VASP warns wherever one is under its accurate size.", "definitions": "In the eclipsed stacking the facing anions lie over each other, and the hollow ones are a third and two thirds of the cell's long diagonal from it. A stacking's letters are its planes' sites from the bottom, with capitals for the anions and a space between layers. Two layers are parallel if the sites run the same way from the first plane of each to its second. The binding energy is against the layers alone on the same lattice, per area of one interface, and a spacing is between the facing planes of atoms. The potential's step is the electrostatic potential in the vacuum above less that below, and so is positive where the dipole points up. An electron's vacuum level is that much higher below than above. The polarisation is the dipole per area, which is ε₀ times the step. The moved electrons are those that cross the middle of a gap as the layers are put together.", "known_errors": ["Against measurements, r²SCAN+rVV10's mean absolute error, as a share of their mean, is 16% for the steps of BN's and four dichalcogenides' parallel stacks of 2 to 6 layers (chiefly Wang et al., arXiv:2108.07659, and Cao et al., arXiv:2407.20303; 14 values, mostly too low; 18% in changes between like cases, with 13 of 16 the right way; mark met); 2.8% for a BN bilayer's steps up to 1.7 GPa (arXiv:2609.30491; 5 values, mostly too high; 13% in changes between like cases, with 10 of 10 the right way; mark met); 6% for the splittings at K between the layers of WSe₂ (2 values; 36% in changes between like cases, with 1 of 1 the right way; mark met); 7% for bilayers' shear modes (10 values, mostly too low; 29% in changes between like cases, with 4 of 4 the right way; mark met); 6% for their breathing modes (7 values, mostly too low; 48% in changes between like cases, with 5 of 5 the right way; mark met); 51% for a shear wall's width in WS₂ (Weston et al., arXiv:1911.12664, who don't define it; 1 value, too high; mark missed); 0.3% for hexagonal layers' lattice constants, against their bulk crystals' (11 values, mostly too high; 2.2% in changes between like cases, with 53 of 53 the right way; mark met); 1.6% for the distances between layers' middles, against their bulk crystals' (13 values, mostly too high; 3.4% in changes between like cases, with 67 of 67 the right way; mark met). The marks are our own, and were set beforehand.", "Barriers and binding energies weren't checked against measurements. In an early sample of these bilayers, the bridge's energy differs from the RPA's by 6% (40 cases, and 30% at worst) in r²SCAN+rVV10, and by 77% (40 cases, mostly above, and 124% at worst) in HSE06-D3(BJ). Neither the RPA nor HSE06-D3(BJ) has its own spacings, on which that energy depends steeply.", "The LDA has no long-range dispersion. Its binding energies in an early sample of bilayers differ from r²SCAN+rVV10's by 34% (144 cases, mostly below, and 50% at worst).", "In an early sample, Quantum ESPRESSO differs from VASP by 7% (47 cases, mostly below, and at worst −9.9 against +1.9 mV) in the step, and 11% (56 cases, mostly below, and 18% at worst) in the bridge's energy. Each such percentage is the sum of the differences' sizes over the sum of the values'. A later case can differ by more than the sample's worst.", "A Janus layer's own step differs between the codes through Quantum ESPRESSO's potentials, which were made for PBE. In one MoSSe layer its step is 11% under VASP's with PseudoDojo's and 5% over with SG15's, while harder potentials move VASP's by under 2%.", "Band edges and gaps weren't checked against measurements. These methods' gaps, HSE06's included, are usually under a free layer's quasiparticle gap."], "layers_from_the_bottom": [{"layer": "BN", "structure": "a flat honeycomb", "r²SCAN+rVV10": {"own_lattice_constant_A": 2.498, "strain_percent": -4.0, "size_of_its_own_step_V": 0.0}}], "symmetry": "The two hollow stackings are each other's mirror images, with the same energy and opposite dipoles. So only the first is listed, and the bridge and the eclipsed stacking have no vertical dipole.", "lattice_constant_A": {"r²SCAN+rVV10": 2.398, "rev-vdW-DF2": 2.408, "optB86b-vdW": 2.41, "LDA": 2.39}, "binding_energy_in_the_lower_hollow_meV_per_A2": {"r²SCAN+rVV10": 20.95, "LDA": 10.49}, "stackings": {"first hollow": {"sites": "Ab Bc", "spacing_A": {"r²SCAN+rVV10": 3.28, "rev-vdW-DF2": 3.274, "optB86b-vdW": 3.26, "LDA": 3.223}, "potential's_step_mV": {"r²SCAN+rVV10": 94.7, "rev-vdW-DF2": 110.3, "optB86b-vdW": 114.5, "LDA": 122.1, "HSE06-D3(BJ)": 89.6}, "upward_force_left_on_the_upper_layer_eV_per_A_per_cell": {"HSE06-D3(BJ)": 0.012}, "electrons_moved_up_1e12_per_cm2": {"r²SCAN+rVV10": [-2.51]}, "rise_of_the_mean_potential_at_the_atoms_between_the_layers_mV": {"r²SCAN+rVV10": 93.0, "rev-vdW-DF2": 107.0, "rev-vdW-DF2 with spin–orbit coupling": 107.0, "optB86b-vdW": 111.2, "LDA": 119.0, "HSE06": 87.9}, "shear_mode_of_rigid_layers_per_cm": {"r²SCAN+rVV10": 34.5, "rev-vdW-DF2": 33.0, "optB86b-vdW": 33.8, "LDA": 35.0}, "breathing_mode_of_rigid_layers_per_cm": {"r²SCAN+rVV10": 88.5, "rev-vdW-DF2": 86.3, "optB86b-vdW": 88.2, "LDA": 81.4}, "note_on_the_edges": "In r²SCAN+rVV10, rev-vdW-DF2, rev-vdW-DF2 with spin–orbit coupling, optB86b-vdW and HSE06 the conduction edge is a shallow state at Γ, which may reach far into the vacuum and so depend on its width. The vdW-DFs' are left out there, since their potential is noisy in the vacuum.", "gap_eV": {"r²SCAN+rVV10": 5.078, "LDA": 4.547, "HSE06": 5.61}, "valence_and_conduction_edges_against_the_vacuum_above_eV": {"r²SCAN+rVV10": [-5.801, -0.723], "LDA": [-5.821, -1.273], "HSE06": [-6.343, -0.733]}, "their_places": {"r²SCAN+rVV10": ["K, with 100% and 0% on the layers from the bottom", "Γ, with 45% and 55% on the layers from the bottom"], "HSE06": ["K, with 100% and 0% on the layers from the bottom", "Γ, with 44% and 56% on the layers from the bottom"]}}, "bridge": {"sites": "midway between the hollows", "energy_over_the_first_hollow_meV_per_cell": {"r²SCAN+rVV10": 3.83, "LDA": 3.84, "HSE06-D3(BJ)": 3.11}, "spacing_A": {"r²SCAN+rVV10": 3.315, "LDA": 3.266}, "upward_force_left_on_the_upper_layer_eV_per_A_per_cell": {"HSE06-D3(BJ)": 0.013}}, "eclipsed": {"sites": "Ab Ab", "energy_over_the_first_hollow_meV_per_cell": {"r²SCAN+rVV10": 24.75, "rev-vdW-DF2": 22.55, "optB86b-vdW": 23.69, "LDA": 22.62, "HSE06-D3(BJ)": 20.08}, "spacing_A": {"r²SCAN+rVV10": 3.53, "rev-vdW-DF2": 3.519, "optB86b-vdW": 3.504, "LDA": 3.536}, "upward_force_left_on_the_upper_layer_eV_per_A_per_cell": {"HSE06-D3(BJ)": 0.006}}}, "sliding_between_the_hollows": {"change_in_the_step_from_the_first_to_the_second_mV": {"r²SCAN+rVV10": -189.4, "rev-vdW-DF2": -220.5, "optB86b-vdW": -228.9, "LDA": -244.3, "HSE06-D3(BJ)": -179.3}, "half_the_change_in_polarisation_pC_per_m": {"r²SCAN+rVV10": 0.838, "rev-vdW-DF2": 0.976, "optB86b-vdW": 1.013, "LDA": 1.082, "HSE06-D3(BJ)": 0.794}, "methods_agree_on_that_change's_sign": "yes", "barrier_from_the_lower_hollow_meV_per_cell": {"r²SCAN+rVV10": 3.83, "LDA": 3.84}, "barrier_from_the_lower_hollow_meV_per_A2": {"r²SCAN+rVV10": 0.77, "LDA": 0.777}, "largest_shear_stress_out_of_the_lower_hollow_MPa": {"r²SCAN+rVV10": 276.0, "rev-vdW-DF2": 250.0, "optB86b-vdW": 262.0, "LDA": 280.0}}, "lone_wall_between_opposite_domains": {"model": "These are worked out from each method's sliding curve and the layer's stiffness, by the continuum Frenkel–Kontorova model of two flat sheets that share the strain, and not from a cell with a wall in it. A shear wall runs along the slip, and a tensile one across it. The width is the slip over its steepest gradient.", "layer's_C11_and_C12_N_per_m": {"r²SCAN+rVV10": [390.6, 124.5], "rev-vdW-DF2": [371.9, 122.1], "optB86b-vdW": [370.8, 122.0], "LDA": [382.7, 132.5]}, "shear_wall's_energy_eV_per_nm": {"r²SCAN+rVV10": 0.729, "rev-vdW-DF2": 0.677, "optB86b-vdW": 0.692, "LDA": 0.71}, "shear_wall's_width_nm": {"r²SCAN+rVV10": 7.19, "rev-vdW-DF2": 7.33, "optB86b-vdW": 7.15, "LDA": 6.92}, "tensile_wall's_energy_eV_per_nm": {"r²SCAN+rVV10": 1.249, "rev-vdW-DF2": 1.168, "optB86b-vdW": 1.195, "LDA": 1.241}, "tensile_wall's_width_nm": {"r²SCAN+rVV10": 12.32, "rev-vdW-DF2": 12.66, "optB86b-vdW": 12.35, "LDA": 12.1}}, "r²SCAN+rVV10_along_the_long_diagonal": {"shift_from_the_eclipsed_stacking_A": [0.0, 0.692, 1.384, 1.731, 2.077], "energy_meV_per_cell": [24.75, 13.32, 0.0, 2.1, 3.83], "spacing_A": [3.53, 3.406, 3.28, 3.299, 3.315], "potential's_step_mV": [0.0, 23.1, 94.7, 65.2, 0.0]}, "r²SCAN+rVV10_structure_in_the_first_hollow": {"cell_A": [[2.0767, -1.199, 0.0], [2.0767, 1.199, 0.0], [0.0, 0.0, 18.0]], "fractional_positions": {"N": "0.0000 0.0000 0.4088; 0.3333 0.3333 0.5912", "B": "0.3333 0.3333 0.4089; 0.6667 0.6667 0.5911"}}, "run_times": ["r²SCAN+rVV10 relaxation in VASP, 12 runs (2 to 4 atoms): 19 to 510 s each on 8 vCPUs (AMD EPYC, Intel Xeon).", "r²SCAN+rVV10 single point and bands in VASP (4 atoms): 93 s on 8 vCPUs (AMD EPYC).", "r²SCAN+rVV10 single points in VASP (4 atoms): 236 s on 8 vCPUs (AMD EPYC).", "rev-vdW-DF2 relaxation in VASP, 10 runs (2 to 4 atoms): 12 to 177 s each on 8 vCPUs (AMD EPYC, Intel Xeon).", "rev-vdW-DF2 single point and bands in VASP (4 atoms): 46 s on 8 vCPUs (AMD EPYC).", "rev-vdW-DF2 single point and bands with spin–orbit coupling in VASP (4 atoms): 72 s on 16 vCPUs (AMD EPYC).", "rev-vdW-DF2 single points in VASP (4 atoms): 168 s on 8 vCPUs (AMD EPYC).", "optB86b-vdW relaxation in VASP, 10 runs (2 to 4 atoms): 11 to 177 s each on 8 vCPUs (AMD EPYC).", "optB86b-vdW single point and bands in VASP (4 atoms): 42 s on 8 vCPUs (AMD EPYC).", "optB86b-vdW single points in VASP (4 atoms): 169 s on 8 vCPUs (AMD EPYC).", "LDA relaxation in VASP, 10 runs (2 to 4 atoms): 6 to 147 s each on 8 vCPUs (AMD EPYC, Intel Xeon).", "LDA single point and bands in VASP (4 atoms): 31 s on 8 vCPUs (Intel Xeon).", "LDA single points in VASP (4 atoms): 47 s on 8 vCPUs (AMD EPYC).", "HSE06-D3(BJ) single point in VASP, 3 runs (4 atoms): 170 to 331 s each on 32 vCPUs (AMD EPYC, Intel Xeon).", "r²SCAN+rVV10 single points with spin in VASP (4 atoms): 159 s on 8 vCPUs (AMD EPYC).", "r²SCAN+rVV10 single points of the layers, together and alone, in VASP (4 atoms): 108 s on 8 vCPUs (Intel Xeon)."]}